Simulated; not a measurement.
{"formula": "NiFeSi2O6", "space_group": "C2/c", "property": "refractive index and optical absorption", "method": {"name": "r²SCAN+U by independent particles, moved to HSE06's gap, without excitons, local fields, phonons or spin–orbit coupling", "program": "dft", "known_error": "We have no test on magnets, and in our tests on 54 other crystals with direct gaps over 1.2 eV, it missed the refractive index measured below the gap by 3% on average."}, "notes": ["In a magnet one shift for all transitions is crude, and those within an ion's own shell, which colour many such crystals, are missing.", "The onsets share the error of HSE06's gap. In our tests on 44 magnetic insulators of 3d metals, HSE06 missed the measured gap, mostly an edge of absorption, by 0.7 eV on average, and was usually too wide.", "The remaining notes are on the crystal's structure and ground state.", "In our tests on oxides, the gap in r²SCAN with a U missed measured ones by 0.5 eV on average, and was about as often too wide as too narrow.", "r²SCAN+U can choose the wrong magnetic order, or give one to a crystal that really has none."], "caution": "Some of these results are doubtful; see the notes after them.", "structure": {"cell": {"a": 9.546, "b": 8.905, "c": 5.065, "beta": 104.75}, "sites": [["Ni", "4e", 0, 0.0937, 0.25], ["Fe", "4e", 0, 0.7315, 0.25], ["Si", "8f", 0.2021, 0.4115, 0.276], ["O", "8f", 0.1221, 0.0872, 0.6425], ["O", "8f", 0.1227, 0.2627, 0.1349], ["O", "8f", 0.1478, 0.4497, 0.5539]], "relaxed_in": "r²SCAN+U (U = 2.4 eV on Ni and 2.5 eV on Fe)", "starting_structure": "a calculated one from the Open Quantum Materials Database"}, "values": {"refractive_index_at_long_wavelengths": 1.78, "electronic_permittivity": 3.18, "refractive_index_at_589_nm": 1.81, "refractive_index_at_589_nm_by_polarisation": {"at 24° from a": 1.79, "along b": 1.81, "at 39° from c": 1.82}, "birefringence_at_long_wavelengths": 0.034, "birefringence_at_589_nm": 0.036, "abbe_number": 49, "onset_of_direct_absorption_at_1_per_μm_eV": 4.09, "onset_above_band_gap_eV": 0.23, "onset_of_direct_absorption_at_10_per_μm_eV": 6.08, "direct_absorption_at_589_nm_per_μm": 0, "efficiency_of_an_ideal_solar_cell_0.5_μm_thick_by_direct_absorption_percent": 0.0}, "ground_state": {"method": "r²SCAN+U", "program": "dft", "energy_above_hull_meV_per_atom": 4, "magnetic_order": "antiferromagnetic"}, "notes_on_the_results": {"notes": ["Every transition is moved up by 0.69 eV, which makes the least direct gap 3.88 eV, as in HSE06. That is also its band gap, to within 0.02 eV.", "The transition across r²SCAN+U's least direct gap is forbidden or nearly so: its Kane energy 2|p|²/m is under 0.01 eV. No transition at that point up to 3.0 eV higher has a mean Kane energy of 1 eV.", "Some polarisation reaches 1 per μm at 4.02 eV, but from 4.32 to 4.87 eV none does, and only at 5.51 eV do they all. The first polarisation lies at 30° from a and the last nearly perpendicular to the ab plane, 54° apart. In between, the strongest absorption falls back to 0.01 per μm, at 4.37 eV.", "Up to 11 eV, the mean ε₂, smoothed by 0.1 eV, has peaks of 0.13 at 4.2 eV and 1.7 at 6.9 eV.", "A weaker band lies below the main absorption, and the onset at 1 per μm may be either's.", "The remaining notes are on the crystal's structure and ground state.", "The lowest calculated mixture of competing phases rests on the fitted energy of Ni, with which that metal's compounds are usually off by 0.1 eV for each of its atoms, and seldom by over 0.3. Alloys and other metal-rich compounds of Ni are left out in r²SCAN+U, and one of them might lower the mixture."]}, "run_times": {"this_property": ["HSE06 single point with band energies (40 atoms, 16 k-points, bands at 4 k-points, spin-polarised): 74 s on 16 vCPUs (AMD EPYC).", "r²SCAN+U single point with independent-particle optics (40 atoms, 108 k-points, 296 bands, k·p interpolation between the k-points, spin-polarised): 2.8 min on 16 vCPUs (AMD EPYC).", "r²SCAN+U single point with independent-particle optics (40 atoms, 108 k-points, 1 k-point for the optics, 97 empty bands, spin-polarised): 69 s on 16 vCPUs (AMD EPYC).", "Together these used 82 vCPU-minutes."]}}